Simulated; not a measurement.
{"property": "binding energies and charge levels of a defect pair", "host": "β-Ga₂O₃", "formula": "Ga2O3", "space_group": "C2/m", "defect": "Si on a site of Ga next to an interstitial O", "symbol": "Si_Ga–O_i", "method": "The defects' values and the gaps are calculated by DFT, and not measured. The main ones are the hybrid HSE06's, with PBE0's and r²SCAN's beside them where those were obtained. The program is the DFT code, a plane-wave PAW code, at 420 eV, with one mean-value k-point in each supercell. In every functional the cell is held at r²SCAN's lattice, and the host's sites and the distances between them are r²SCAN's. At each charge r²SCAN relaxed many starts in the small cell (sites, bonds made or broken, spins and random moves), and the best of those in the main cell. HSE06 then relaxed the best few at the charges that might be stable, with further starts where a carrier might settle on one atom. PBE0, whose gap is wider, relaxed HSE06's lowest states again. Charged cells have Kumagai and Oba's correction (Phys. Rev. B 89, 195205), by our own code, with the static permittivity. Band edges are the perfect crystal's in the same functional, a hybrid's from a coarse mesh plus r²SCAN's change to a fine one, and they aren't shifted to the measured gap. As a check of the size, r²SCAN's lowest structures were relaxed again in the large cell. There is no spin–orbit coupling, dispersion term or vibrational energy. Each run's spin is collinear and fixed. Open shells with no net spin were tried only on dangling bonds in a covalent crystal, or where some moments had turned over by themselves. Holes on separate anions were mostly tried only with parallel spins, so their net spin is undecided.", "known_error": "Against 60 measured levels of pairs, most of them in Si and none a deep one in an oxide, this method's HSE06 missed by 0.09 eV on average and by at most 0.42, so close levels or spins may be in the wrong order, and 14 of the 60 came out metastable or at or beyond a band's edge. Against 18 measured binding energies HSE06 missed by 0.21 eV on average and by at most 0.74, nearly always binding too strongly. Other functionals' values weren't checked against measurements. Levels in wide-gap oxides and nitrides are probably less sure, since they move with the share of exact exchange. The large cell moved about 95% of r²SCAN's levels and bindings by 0.09 eV or less, though it tends to move a layered host's further. Searching 61 defects again, with three times the random moves, found a lower state in HSE06 for 5 of them, by 0.2 to 0.5 eV, and at 7 of 183 stable charges.", "definitions": "The two parts are nearest neighbours of their kinds of site, and an interstitial lies beside its partner or on an atom beside it. A binding energy is the separate parts' energy less the pair's, so it's positive where they attract. At a fixed charge the parts share it in the cheapest way that their counted states allow, which may leave a hole (h⁺) or an electron (e⁻) to the crystal. At a given Fermi level each has its own stable charge, and electrons come and go at that level. A neutral defect is the lowest of its neutral state and its charged ones with their carriers given to the crystal, at the band's edge or self-trapped. Each charge has the lowest sites, shape and spin that were found for it, so a level may join states on unlike sites. Levels are thermodynamic. Stable charges, structures and unlabelled values are HSE06's. A level at or just beyond an edge is of a localised state, and may lie inside the real gap, above all where HSE06's is too narrow. Another functional's values are for the same charges, from its own valence band, and may lie outside its own gap. They're left out where no such state was obtained in it, or its lowest isn't counted. A state isn't counted if a carrier has over 30% of its weight spread on the far half of the atoms, so shallow, hydrogen-like levels are missing, and such a donor or acceptor shows as charged across the gap. Nor is one in which the host breaks down at an extreme charge, by joining its anions with more holes than the parts bring or by further atoms leaving their sites, though most that have a milder charge's shape do count, as do most pairs with v_O at +2. Such states weren't searched in full. A state's energy is its cell's less the perfect cell's, with its electrons exchanged at the valence band's top and no reservoir for its atoms. Its nearest atoms are in Å from its middle. An atom's moment is the spin in its share of the cell, which can be a neighbour's dangling bond's. A small v is a vacancy.", "notes_with_values_in_HSE06_unless_they_name_another_method": ["Some of these results are doubtful; see the notes after them."], "band_gap_eV": {"HSE06": 4.18, "PBE0": 4.9, "r2SCAN": 3.03}, "binding_energies": {"at_fixed_charge": [{"reaction": "Si_Ga(+1) + O_i(0) → Si_Ga–O_i(+1)", "binding_eV": {"HSE06": 0.18, "PBE0": 0.18, "r2SCAN": 0.13, "r2SCAN_in_the_large_cell": 0.13}}, {"reaction": "Si_Ga(+1) + O_i(-2) → Si_Ga–O_i(-1)", "binding_eV": {"HSE06": 1.08, "PBE0": 1.09, "r2SCAN": 1.01, "r2SCAN_in_the_large_cell": 0.99}}], "by_fermi_level_in_HSE06": [{"fermi_level": "the host's own trapped hole's", "reaction": "Si_Ga(+1) + O_i(+1) + e⁻ → Si_Ga–O_i(+1)", "doubt": "Undecided, since in HSE06 it would move by -0.3 eV with the rearranged states that aren't counted.", "binding_eV": {"HSE06": -1.04}}, {"fermi_level": "mid-gap", "reaction": "Si_Ga(+1) + O_i(0) → Si_Ga–O_i(+1)", "binding_eV": {"HSE06": 0.18}}, {"fermi_level": "the conduction band's bottom", "reaction": "Si_Ga(+1) + O_i(-2) → Si_Ga–O_i(-1)", "binding_eV": {"HSE06": 1.08}}], "between_neutral_defects_in_HSE06": {"binding_eV": {"HSE06": 1.04}, "with_their_carriers_in_the_crystal": ["Si_Ga(+1)"]}}, "stable_charges_in_HSE06": [1, -1], "charge_transition_levels": [{"transition": "(+1/-1)", "above_valence_band_eV": {"HSE06": 2.84, "PBE0": 3.23, "r2SCAN": 1.9, "r2SCAN_in_the_large_cell": 1.91}, "below_conduction_band_in_HSE06_eV": 1.34}], "levels_of_metastable_charges_between": [{"transition": "(+1/0)", "above_valence_band_eV": {"HSE06": 3.32, "r2SCAN": 2.19}, "below_conduction_band_in_HSE06_eV": 0.87}, {"transition": "(0/-1)", "above_valence_band_eV": {"HSE06": 2.36, "r2SCAN": 1.62}, "below_conduction_band_in_HSE06_eV": 1.82}], "parts_alone": {"Si_Ga": {"stable_charges_in_HSE06": [1], "charge_transition_levels": []}, "O_i": {"stable_charges_in_HSE06": [1, 0, -2], "charge_transition_levels": [{"transition": "(+1/0)", "above_valence_band_eV": {"HSE06": 1.45, "PBE0": 1.84, "r2SCAN": 0.64, "r2SCAN_in_the_large_cell": 0.65}, "below_conduction_band_in_HSE06_eV": 2.73}, {"transition": "(0/-2)", "above_valence_band_eV": {"HSE06": 3.29, "PBE0": 3.69, "r2SCAN": 2.34, "r2SCAN_in_the_large_cell": 2.34}, "below_conduction_band_in_HSE06_eV": 0.89}], "levels_of_metastable_charges_between": [{"transition": "(0/-1)", "above_valence_band_eV": {"HSE06": 3.55, "PBE0": 3.94, "r2SCAN": 2.43, "r2SCAN_in_the_large_cell": 2.43}, "below_conduction_band_in_HSE06_eV": 0.64}, {"transition": "(-1/-2)", "above_valence_band_eV": {"HSE06": 3.04, "PBE0": 3.43, "r2SCAN": 2.25, "r2SCAN_in_the_large_cell": 2.26}, "below_conduction_band_in_HSE06_eV": 1.15}]}}, "states": [{"method": "HSE06", "charge": 1, "stable_for_fermi_levels_eV": [0.0, 2.84], "net_spin_μB": 0, "structure": "One Si lies 0.31 Å from a 4-fold site of Ga, with 4 O at 1.63 to 1.65 Å. One O lies 0.94 Å from a 3-fold site of O, with 1 O at 1.40 Å and 1 Si at 1.65 Å. Those two atoms are 1.65 Å apart.", "energy_eV": {"HSE06": 2579.256}, "of_which_Kumagai_Oba_correction_eV": 0.162, "nearest_atoms": ["O 0.49 0.00 0.66", "Si -0.49 0.00 -0.66", "O -0.48 0.00 1.68", "O -1.39 1.35 -0.66", "O -1.39 -1.36 -0.66", "O 0.71 0.00 -1.76", "O 2.48 1.52 0.14", "O 2.48 -1.53 0.14"], "next_state_found": {"method": "HSE06", "higher_by_eV": {"HSE06": 0.22}, "net_spin_μB": 0, "structure": "One Si lies 0.33 Å from a 4-fold site of Ga, with 4 O at 1.61 to 1.66 Å. One O lies 0.86 Å from a 4-fold site of O, with 1 O at 1.40 Å, 1 Si at 1.66 Å and 1 Ga at 2.08 Å. Those two atoms are 1.66 Å apart. Of the host's other atoms, these have drawn apart: Ga–O from 2.01 to 2.76 Å."}}, {"method": "HSE06", "charge": 0, "stable_for_fermi_levels_eV": null, "net_spin_μB": 1, "structure": "One Si lies on a 4-fold site of Ga, with 5 O at 1.68 to 1.76 Å. One O lies between the sites, with 1 Si at 1.70 Å, 3 O at 2.00 to 2.41 Å and 3 Ga at 2.41 to 2.60 Å. Those two atoms are 1.70 Å apart. Its largest moments, in μB, are 0.66 on O, 0.25 on O and 0.11 on O.", "energy_eV": {"HSE06": 2582.574}, "of_which_Kumagai_Oba_correction_eV": 0}, {"method": "HSE06", "charge": -1, "stable_for_fermi_levels_eV": [2.84, 4.18], "net_spin_μB": 0, "structure": "One O lies between the sites, with 1 Si at 1.69 Å, 2 Ga at 1.89 to 2.00 Å and 5 O at 2.22 to 2.42 Å. One Si lies on a 4-fold site of Ga, with 5 O at 1.69 to 1.78 Å. Those two atoms are 1.69 Å apart.", "energy_eV": {"HSE06": 2584.937}, "of_which_Kumagai_Oba_correction_eV": 0.121, "nearest_atoms": ["O -0.47 0.64 -0.30", "Si 0.47 -0.64 0.30", "O 0.43 -1.10 -1.35", "O 1.61 0.56 0.74", "O -0.69 -0.88 1.58", "O 1.43 -2.08 0.68", "Ga 0.48 2.14 0.35", "Ga 0.30 0.72 -2.14", "O 0.29 2.52 -1.48", "O -2.86 0.76 -0.12", "O -0.81 2.30 1.75"], "next_state_found": {"method": "HSE06", "higher_by_eV": {"HSE06": 0.25}, "net_spin_μB": 0, "structure": "One O lies between the sites, with 4 Ga at 1.86 to 2.06 Å and 3 O at 2.31 to 2.40 Å. One O lies between the sites, with 3 Ga at 1.94 to 1.96 Å and 3 O at 2.31 to 2.48 Å. One Si lies on a 4-fold site of Ga, with 4 O at 1.59 to 1.66 Å. A 3-fold site of O is empty, 1.11 Å from the O, 1.24 Å from the O and 4.63 Å from the Si."}}], "search": {"charges_tried": [-3, -2, -1, 0, 1, 2], "r2SCAN_relaxations_in_the_small_cell": 365, "r2SCAN_relaxations_in_the_main_cell": 36, "HSE06_relaxations": 24}, "host_crystal": {"lattice": "relaxed in r²SCAN", "primitive_cell_Å": ["0.0000 3.0389 0.0000", "-1.3883 0.0000 5.6397", "6.1273 -1.5195 0.0024"], "atoms_Å": ["Ga 0.7000 0.0000 1.6630", "Ga 4.0390 1.5195 3.9792", "Ga 3.9246 0.0000 1.0480", "Ga 0.8144 1.5195 4.5941", "O 1.1667 0.0000 3.4363", "O 3.5723 1.5195 2.2059", "O 2.0360 0.0000 0.3591", "O 2.7030 1.5195 5.2830", "O 5.0319 0.0000 4.2674", "O -0.2929 1.5195 1.3748"], "static_permittivity_in_r2SCAN_xx_yy_zz": [10.2, 10.4, 12.2], "supercells": {"small": {"atoms": 80, "nearest_image_Å": 9.5}, "main": {"atoms": 170, "nearest_image_Å": 12.6, "matrix": [[-2, -2, -1], [-4, 1, 0], [1, -1, -2]], "k_point": [0.23, -0.188, -0.083]}, "large": {"atoms": 340, "nearest_image_Å": 16.3}}}, "notes_on_the_results": {"notes_with_values_in_HSE06_unless_they_name_another_method": ["O_i(+2) has a state in which atoms of the host have joined or left their sites to take the further holes, which isn't counted. It would lie under the less positive charges for a Fermi level below 0.57 eV.", "In HSE06 the host traps a hole by itself, 0.24 eV from the band's edge, so a further one that a defect holds no more than 0.05 eV deeper isn't counted."]}, "run_times": ["search of many r²SCAN relaxations, four at a time, in the small cell, 10 runs (80 to 81 atoms): 766 to 1,727 s each on 16 vCPUs (AMD EPYC).", "r²SCAN relaxation, in the main cell, 37 runs: 52 to 336 s each on 8 vCPUs (AMD EPYC, Intel Xeon).", "HSE06 band edges, in the primitive cell (10 atoms): 16 s on 32 vCPUs (AMD EPYC).", "r²SCAN band edges, in the primitive cell, 2 runs (10 atoms): 4 to 44 s each on 32 vCPUs (AMD EPYC).", "HSE06 relaxation, in the main cell, 25 runs: 6 to 27 s each on one H100.", "r²SCAN relaxation, in the large cell: 58 s on 32 vCPUs (AMD EPYC).", "r²SCAN relaxation, in the large cell, 3 runs: 6 to 13 s each on one H100.", "PBE0 relaxation, in the main cell, 4 runs: 6 to 10 s each on one H100.", "PBE0 band edges, in the primitive cell (10 atoms): 13 s on 32 vCPUs (AMD EPYC)."]}